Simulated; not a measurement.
{"material": "amorphous Al₇₆Si₂₄ oxide", "family": "silicate glasses and oxynitrides", "design": {"base": "Al", "second": "Si", "second_percent": 24, "third": null, "third_percent": 0, "fourth": null, "fourth_percent": 0, "nitrogen": 0}, "nominal_atomic_percent": {"Al": 29.01, "O": 61.83, "Si": 9.16}, "method": "One cell of this glass, which learned potentials quenched from the melt and DFT then relaxed. One cell's values scatter about the glass's. Springs kept the hot anions from pairing. So fast a quench leaves more disorder than a real glass has, and the composition may really crystallise or unmix. VASP then calculated the cells in r²SCAN+rVV10 at one k-point, without spin. A cell counts as relaxed if no force is over 0.15 eV/Å. A learned potential proposes how the ions follow a strain or a field, and directions in which it slides are pinned. That can leave one cell's modulus a fifth too high. The moduli are Voigt's averages, an upper bound. Neighbours are counted within 1.32 times the cation's usual distance to its three nearest anions, and their means are over the cations. The mean bond length averages each kind of bond's median. The formation energy is from the elements' crystals and molecules, whose runs had their own cutoff and k-meshes, with no correction. The electrons' responses are plain r²SCAN's. The spectrum is of independent electrons on a finer mesh, with the empty bands raised by HSE06's shift. Tauc's line is fitted where α is 30,000 to 200,000 per cm, and no gap is given where it ends well below the cells' lowest transitions. The index is at 633 nm, from ε∞ in a finite field, with that spectrum's dispersion.", "check_against_measurements": {"summary": "Against measurements on dense films and bulk glasses of oxides and oxynitrides, this method's mean error, and its root-mean-square error in a change, were: density 1% low and 5% (45 cases); Young's modulus 18% low and 21% (29 cases); index 1% high and 3% (34 cases); dielectric constant κ 3% low and 37% (76 cases); Tauc gap 13% low and 23% (31 cases, and 1 with no value). Over amorphous materials of all sorts, they were 1% high and 2% for 50 bond lengths, and 1% high and 13% for 53 coordination numbers. No formation energy or thermal conductivity was compared.", "properties": {"density": {"bar": "met", "least_change_taken_as_resolved": "12%"}, "Young's modulus": {"bar": "missed, with an error in a change of 21% (23% among films), against a bar of 11% and 64% for predicting no change", "least_change_taken_as_resolved": "26%"}, "refractive index": {"bar": "missed, with an error in a change of 4.1% among films, against a bar of 3.5% and 19% for predicting no change", "least_change_taken_as_resolved": "7%"}, "dielectric constant κ": {"bar": "missed, with an error in a change of 37% (45% among films), against a bar of 15% and 90% for predicting no change", "least_change_taken_as_resolved": "57%"}, "Tauc gap": {"bar": "missed, with an error in a change of 23%, against a bar of 9% and 39% for predicting no change", "least_change_taken_as_resolved": "26%"}, "mean bond length": {"bar": "missed, with an error in a change of 2.7% among films, against a bar of 2% and 22% for predicting no change", "least_change_taken_as_resolved": "4%"}, "mean coordination number": {"bar": "missed, with an error in a change of 13% (15% among films), against a bar of 10% and 69% for predicting no change", "least_change_taken_as_resolved": "17%"}}}, "atoms_in_the_cell": {"Al": 28, "O": 60, "Si": 9}, "density_g_per_cm3": 3.06, "youngs_modulus_gpa": 159.678, "mean_coordination": 4.568, "mean_bond_length_angstrom": 1.782, "formation_energy_ev_per_atom": -3.154, "static_dielectric_constant": 7.804, "refractive_index": 1.645, "tauc_gap_ev": 5.842, "bulk_modulus_gpa": 117.526, "shear_modulus_gpa": 62.69, "electronic_dielectric_constant": 2.671, "hse06_gap_between_levels_at_gamma_ev": 5.707, "failures": [], "structure_from_the_learned_potential": {"cubic_cell_side_angstrom": 10.237, "positions_angstrom": {"Al": [[2.804, 7.764, 0.767], [8.714, 2.001, 6.311], [3.44, 8.426, 7.942], [4.077, 8.002, 4.923], [1.099, 9.011, 3.32], [4.657, 5.329, 1.572], [3.766, 3.868, 6.942], [1.773, 4.327, 2.818], [4.006, 2.143, 0.745], [1.577, 7.244, 5.951], [3.482, 0.557, 3.668], [6.614, 4.514, 6.291], [2.326, 5.715, 8.791], [6.599, 0.157, 4.93], [8.594, 8.383, 8.669], [9.576, 3.493, 1.286], [8.444, 8.915, 1.486], [8.902, 0.763, 3.248], [5.778, 7.454, 0.051], [1.273, 1.799, 2.276], [9.883, 6.384, 4.175], [5.841, 7.014, 7.588], [0.501, 6.507, 1.287], [7.643, 6.266, 1.678], [5.421, 4.375, 9.368], [1.613, 1.899, 5.214], [4.322, 5.513, 4.267], [9.603, 0.902, 9.669]], "O": [[1.927, 6.324, 0.137], [0.877, 0.729, 0.67], [5.796, 5.023, 2.927], [5.316, 0.979, 0.897], [3.235, 9.06, 3.85], [4.334, 7.106, 1.264], [9.554, 6.923, 8.759], [9.299, 9.17, 7.265], [4.54, 7.433, 8.983], [6.925, 7.851, 8.778], [4.801, 4.5, 5.624], [8.835, 9.548, 10.047], [4.414, 3.867, 0.61], [8.951, 2.501, 10.176], [5.392, 7.051, 4.177], [6.992, 6.466, 6.134], [7.399, 4.107, 4.711], [3.555, 10.172, 7.763], [3.297, 1.225, 5.386], [0.839, 0.341, 8.543], [2.081, 3.545, 6.365], [4.453, 2.403, 7.42], [8.164, 4.517, 2.101], [5.684, 0.396, 6.311], [0.782, 4.83, 8.178], [2.633, 9.083, 9.833], [6.216, 5.686, 0.383], [8.133, 6.605, 3.746], [3.627, 4.639, 8.517], [0.514, 5.581, 2.87], [6.884, 7.934, 1.393], [3.001, 6.596, 5.016], [6.483, 2.995, 9.451], [7.3, 2.981, 6.972], [8.51, 4.419, 8.47], [7.553, 0.216, 2.172], [1.651, 8.981, 6.508], [7.189, 8.803, 4.774], [0.43, 5.755, 5.755], [9.146, 7.222, 1.376], [9.774, 3.379, 6.084], [4.661, 8.019, 6.581], [8.115, 1.104, 4.833], [1.459, 0.536, 3.654], [1.546, 3.019, 3.907], [3.353, 5.056, 2.84], [6.605, 2.53, 2.663], [9.641, 9.474, 2.777], [5.387, 0.498, 3.579], [1.503, 7.98, 1.916], [3.167, 1.638, 2.255], [2.296, 6.987, 7.618], [5.946, 5.222, 7.868], [0.542, 7.84, 4.538], [2.976, 1.62, 9.714], [9.893, 5.083, 0.344], [8.718, 1.511, 8.099], [9.66, 2.127, 2.534], [1.201, 3.42, 1.418], [0.303, 1.008, 6.089]], "Si": [[9.63, 5.373, 9.021], [0.665, 4.339, 6.558], [6.957, 7.25, 4.71], [6.167, 1.048, 2.207], [0.457, 9.91, 7.032], [4.282, 0.966, 6.794], [7.029, 3.975, 3.187], [7.859, 2.889, 8.656], [2.023, 0.369, 9.738]]}}, "structure_relaxed_by_dft": {"cubic_cell_side_angstrom": 10.222, "positions_angstrom": {"Al": [[2.802, 7.758, 0.778], [8.698, 1.991, 6.305], [3.429, 8.411, 7.932], [4.07, 7.991, 4.911], [1.105, 9.001, 3.326], [4.654, 5.325, 1.569], [3.769, 3.872, 6.933], [1.768, 4.328, 2.813], [4.001, 2.14, 0.738], [1.575, 7.228, 5.943], [3.476, 0.557, 3.666], [6.608, 4.505, 6.281], [2.32, 5.701, 8.787], [6.59, 0.159, 4.919], [8.584, 8.373, 8.655], [9.56, 3.493, 1.286], [8.435, 8.907, 1.482], [8.897, 0.759, 3.249], [5.772, 7.452, 0.053], [1.269, 1.797, 2.267], [9.863, 6.373, 4.176], [5.83, 7.004, 7.578], [0.5, 6.506, 1.287], [7.635, 6.262, 1.669], [5.411, 4.366, 9.353], [1.607, 1.89, 5.197], [4.319, 5.501, 4.255], [9.588, 0.903, 9.653]], "O": [[1.925, 6.319, 0.144], [0.875, 0.736, 0.67], [5.784, 5.013, 2.928], [5.305, 0.966, 0.884], [3.209, 9.046, 3.845], [4.331, 7.095, 1.267], [9.548, 6.917, 8.738], [9.277, 9.153, 7.244], [4.534, 7.421, 8.968], [6.919, 7.832, 8.764], [4.804, 4.488, 5.609], [8.82, 9.535, 10.028], [4.407, 3.861, 0.613], [8.937, 2.5, 10.159], [5.382, 7.042, 4.169], [6.983, 6.456, 6.123], [7.402, 4.105, 4.707], [3.547, 10.156, 7.762], [3.292, 1.219, 5.382], [0.831, 0.337, 8.528], [2.089, 3.553, 6.354], [4.45, 2.406, 7.414], [8.154, 4.509, 2.091], [5.679, 0.398, 6.3], [0.78, 4.813, 8.173], [2.624, 9.068, 9.823], [6.209, 5.68, 0.386], [8.119, 6.591, 3.726], [3.625, 4.632, 8.515], [0.509, 5.576, 2.868], [6.872, 7.934, 1.393], [3.0, 6.58, 5.01], [6.467, 2.984, 9.444], [7.289, 2.973, 6.961], [8.49, 4.418, 8.456], [7.548, 0.219, 2.168], [1.659, 8.963, 6.501], [7.188, 8.795, 4.76], [0.421, 5.746, 5.753], [9.133, 7.221, 1.36], [9.763, 3.362, 6.08], [4.652, 8.005, 6.57], [8.105, 1.104, 4.826], [1.45, 0.548, 3.658], [1.551, 3.024, 3.901], [3.347, 5.053, 2.831], [6.583, 2.526, 2.66], [9.633, 9.458, 2.773], [5.372, 0.489, 3.572], [1.5, 7.972, 1.921], [3.16, 1.621, 2.245], [2.289, 6.966, 7.609], [5.933, 5.212, 7.852], [0.54, 7.828, 4.537], [2.965, 1.634, 9.692], [9.882, 5.077, 0.347], [8.701, 1.498, 8.087], [9.645, 2.126, 2.527], [1.2, 3.419, 1.415], [0.303, 1.003, 6.077]], "Si": [[9.614, 5.366, 9.01], [0.665, 4.329, 6.552], [6.949, 7.242, 4.696], [6.156, 1.041, 2.199], [0.456, 9.888, 7.016], [4.276, 0.967, 6.791], [7.022, 3.969, 3.183], [7.846, 2.879, 8.647], [2.021, 0.374, 9.717]]}}, "run_times": ["melt and quench on the learned potential PET-MAD-S 1.6 (with VASP's single points, to correct its pressure), 4 runs (97 atoms): 5,185 to 6,052 s each on 4 vCPUs (AMD EPYC).", "r²SCAN+rVV10 relaxation in VASP, 6 runs (97 to 102 atoms): 172 to 378 s each on 16 vCPUs (AMD EPYC, Intel Xeon).", "r²SCAN response to a field in VASP, 4 runs (97 to 102 atoms): 363 to 684 s each on 16 vCPUs (AMD EPYC, Intel Xeon).", "r²SCAN+rVV10 force constants in VASP, 4 runs (97 to 102 atoms): 309 to 404 s each on 16 vCPUs (AMD EPYC, Intel Xeon).", "r²SCAN+rVV10 elastic constants in VASP, 6 runs (97 to 102 atoms): 539 to 933 s each on 16 vCPUs (AMD EPYC, Intel Xeon).", "HSE06 levels in VASP, 4 runs (97 to 102 atoms): 87 to 119 s each on 16 vCPUs (AMD EPYC, Intel Xeon).", "r²SCAN optical spectrum in VASP, 4 runs (97 to 102 atoms): 285 to 471 s each on 16 vCPUs (AMD EPYC, Intel Xeon).", "melt and quench on the learned potential PET-MAD-S 1.6, 2 runs (102 atoms): 2,827 to 3,025 s each on 4 vCPUs (Intel Xeon)."]}